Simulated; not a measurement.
{"step": "Al(N(CH3)2)2(CH3O)* → Al(N(CH3)2)2* + CH3O*", "face": "Al₃Ta(110)", "about": "Part of a network of reactions for the thermal atomic layer deposition of Al3Ta on itself. The slab was cut from the crystal at rev-vdW-DF2's lattice (a = 3.846, c = 8.550 Å), and is 8.1 Å thick, with its lowest 57% of atoms held and Al outermost. In rev-vdW-DF2 it had the lowest surface energy of 23 endings of 9 low-index faces that aren't polar, each in its smallest cell, at chemical potentials midway between those of the film's equilibria with its two neighbouring solids. In rev-vdW-DF2's tests of this slab with Cl, CO and an adatom, a finer k-mesh than the energies' moved an energy of adsorption by up to 0.01 eV (0.7%), a wider cell (where the site was the same) by 0.01 eV (0.6%), and more held layers by 0.04 eV (2.3%), where the percentages are of those energies' mean size.", "method": "Plane-wave PAW DFT in our DFT code. rev-vdW-DF2 made the structures and vibrations, from starts that learned potentials proposed, and r²SCAN+rVV10, optB88-vdW and RPBE are single points on those structures. optB88-vdW is close kin to rev-vdW-DF2, so their agreement shows little, and RPBE has no dispersion, so it binds large fragments too weakly. A star marks what is adsorbed. Each fragment is alone in its cell on a clean face, where a film that grows is crowded and rough. Energies are electronic, with no zero-point energy unless they say so. The slab is Al66Ta18, with its lowest 48 atoms held, in a cell of 1.40 nm² by 25 Å, with a dipole correction. Its k-mesh is 2×2 shifted for structures and 3×3 for energies, which are extrapolated from a Gaussian smearing of 0.2 eV. Each energy had a search for lower electronic states. rev-vdW-DF2's also tested for a magnet, and the other methods have spin only where it found one. Wavenumbers are with the slab held still, so by the reduced mass the stretch of a bond to one of its atoms is too low, by up to about half where that atom is much the lighter. Reactants and products are each at their lowest found, and apart, from runs that aren't among those timed here. Free molecules and solids were relaxed in rev-vdW-DF2 too, in cells and meshes of their own, and each method has one cutoff for them and the slab. Atoms count as bonded within 1.22 times the sum of their covalent radii plus 0.1 Å, and hollows of different stacking aren't told apart.", "search": "The learned potential PET-MAD began 18 scans and 40 guesses with the bonds half made, and refined the lowest, which it also tried at 24 other places. Another learned potential climbed from 32 copies of the lowest tops. DFT tried 3 of the lowest paths, and a lower one may exist. Moves between sites and conformers are taken to be faster than the step. One calculator jumped between all these structures, which is the likely cause of any warning on its trajectory's energy.", "known_errors": ["Against 15 barriers of small molecules on Ru, Rh, Ir and NiAl, derived from measurements (three are those of functionals that match molecular beams, one of them RPBE), the mean absolute error was 0.41 eV (46% of the mean size) in rev-vdW-DF2, 0.50 (55%) in r²SCAN+rVV10, 0.35 (39%) in optB88-vdW and 0.16 (18%) in RPBE. On average rev-vdW-DF2 put the 7 from the gas 0.56 eV (77%) too low, the 5 splittings on the surface 0.29 eV (31%) too low and the 3 recombinations 0.28 eV (22%) too high. In rev-vdW-DF2, 29 differences between them of over 0.2 eV (0.87 on average) were 58% off, and 86% had the right sign. So rev-vdW-DF2 missed our pass mark (0.2 eV and 25%, with differences under 50% off and 85% right in sign). RPBE met it. Trends between faces are barely tested. No measured case had a halogen, a precursor or a large ligand, or was on Mo or a silicide.", "In all 26 whole reactions that were checked against tabulated enthalpies (of metal halides, carbonyls and RuO₄), all four methods put the way from the gaseous precursor to the film too far uphill, by a mean 1.6 to 1.9 eV a molecule (47% to 57% of the mean size). Their spread doesn't show this error, and how it's shared among the steps is unknown.", "A random 162 steps were searched again on PET-MAD alone, about three times as hard and from another seed. In rev-vdW-DF2 its top was over 0.1 eV lower (about 14% of a typical barrier) in 24, and that much higher in 11. Only 10 of the lower ones were converged saddles that lead to the products, and those were at most 0.5 eV lower.", "As a test of the program alone, VASP made r²SCAN+rVV10 single points on the same structures for 1099 steps of smaller fragments without spin. Its barriers differed from our DFT code's by a mean 0.004 eV (0.6% of their mean size), and by at most 0.03."], "outcome": "The top is a saddle that was converged on DFT's forces, with a negative curvature along its mode. DFT relaxations from its two sides gave the structures before and after it. Those could stop at 0.05 eV/Å, so either may be a shelf and no true minimum.", "top_above_the_reactants_eV": {"rev-vdW-DF2": 0.75, "r²SCAN+rVV10": 0.86, "optB88-vdW": 0.76, "RPBE": 0.62, "range": "0.24 eV, 32% of their mean size (0.11 eV without RPBE)"}, "top_above_the_free_molecule_eV": {"rev-vdW-DF2": -2.67, "r²SCAN+rVV10": -2.81, "optB88-vdW": -2.68, "RPBE": -1.09, "range": "1.72 eV, 74% of their mean size (0.14 eV without RPBE)", "signs": "agree"}, "reaction_energy_eV": {"rev-vdW-DF2": 0.56, "r²SCAN+rVV10": 0.65, "optB88-vdW": 0.6, "RPBE": 0.34, "range": "0.31 eV, 58% of their mean size (0.09 eV without RPBE)", "signs": "agree"}, "rates": {"about": "By transition-state theory, at kT/h over the highest in free energy of the top and the two sides, with no tunnelling, diffusion or count of equivalent paths. Where two fragments meet, a constant is per site, and is to be multiplied by both coverages. The adsorbate's atoms vibrate harmonically on a rigid slab, with imaginary modes and those under 50 cm⁻¹ raised to that, which understates the entropy of what is loosely bound.", "°C": [200, 300, 400], "forward": {"rev-vdW-DF2_zero_point_change_to_the_top_eV": -0.06, "rev-vdW-DF2_prefactor_over_the_top_at_300_°C_per_s": "4.9e+13", "log10_rate_constant_per_s": {"rev-vdW-DF2": [6.3, 7.6, 8.6], "r²SCAN+rVV10": [5.1, 6.7, 7.8], "optB88-vdW": [6.2, 7.6, 8.5], "RPBE": [7.7, 8.8, 9.6], "range": [2.6, 2.1, 1.8], "range_without_RPBE": [1.2, 0.9, 0.8]}}, "backward": {"rev-vdW-DF2_zero_point_change_to_the_top_eV": -0.02, "rev-vdW-DF2_prefactor_over_the_top_at_300_°C_per_s": "2.4e+12", "log10_rate_constant_per_s": {"rev-vdW-DF2": [10.5, 10.9, 11.1], "r²SCAN+rVV10": [10.4, 10.8, 11.0], "optB88-vdW": [10.9, 11.2, 11.4], "RPBE": [9.6, 10.1, 10.5], "range": [1.3, 1.1, 0.9], "range_without_RPBE": [0.5, 0.4, 0.4]}}, "from_the_gas": {"about": "Of an ideal gas that is trapped at every collision, and then either leaves or takes this step, on 15 sites a nm².", "collisions_per_site_and_s_at_10_Pa": [6700.0, 6100.0, 5600.0], "log10_chance_per_collision": {"rev-vdW-DF2": [0.0, 0.0, 0.0], "r²SCAN+rVV10": [0.0, 0.0, 0.0], "optB88-vdW": [0.0, 0.0, 0.0], "RPBE": [0.0, 0.0, -0.1], "range": [0.0, 0.0, 0.1], "range_without_RPBE": [0.0, 0.0, 0.0]}}}, "in_rev-vdW-DF2": {"apart": {"Al(N(CH3)2)2(CH3O)*": "Al to 3 Al and 1 Ta; N to 1 Al (×2); O to 1 Al", "Al(N(CH3)2)2*": "Al to 4 Al and 1 Ta; N to 1 Al (×2)", "CH3O*": "O to 2 Al"}, "along_the_path": {"before": {"eV_against_the_top_on_the_structures_mesh": -0.46, "parting_Al1–O24_Å": 1.9, "bonded": "Al to 4 Al and 1 Ta; N to 1 Al; O to 1 Al"}, "top": {"eV_against_the_top_on_the_structures_mesh": 0.0, "parting_Al1–O24_Å": 2.41, "bonded": "Al to 4 Al and 1 Ta; N to 1 Al; O to 2 Al"}, "after": {"eV_against_the_top_on_the_structures_mesh": -0.01, "parting_Al1–O24_Å": 2.74, "bonded": "Al to 3 Al and 1 Ta; N to 1 Al; O to 2 Al"}}, "at_the_top": {"bonds_to_the_slab_Å": {"Al1–Ta(s)": [2.73], "Al1–Al(s)": [2.82, 2.84, 2.97, 3.16], "N15–Al(s)": [2.04], "O24–Al(s)": [1.94, 2.05]}, "own_bonds_Å": {"Al1–N6": 1.83, "C2–N6": 1.45, "N6–C7": 1.45, "Al1–N15": 2.0, "C11–N15": 1.48, "N15–C16": 1.48, "C20–O24": 1.45}, "bader_charge_e": "not given, as its basins were doubtful", "work_function_eV": {"clean": 4.01, "with_it": 3.4}, "d_band_centre_of_the_bonded_atoms_when_clean_eV": 0.47, "largest_move_of_a_slab_atom_Å": 0.17, "wavenumbers_cm-1": "23i 68 77 82 96 101 107 123 154 167 178 185 204 223 238 250 256 260 278 285 295 347 363 380 451 483 599 883 923 963 1019 1049 1070 1074 1094 1117 1123 1132 1134 1154 1201 1244 1382 1387 1398 1402 1407 1411 1414 1420 1429 1430 1432 1439 1446 1455 1465 2813 2835 2843 2857 2868 2898 2920 2921 2959 2961 2963 2985 2988 2997 3022", "structure_Å": "Al1 0.00 0.00 1.48; C2 0.65 0.22 4.26; H3 1.00 -0.60 4.92; H4 -0.45 0.24 4.30; H5 1.00 1.17 4.73; N6 1.14 0.09 2.90; C7 2.58 0.19 2.86; H8 2.95 0.09 1.83; H9 2.95 1.16 3.26; H10 3.06 -0.61 3.47; C11 -0.99 -2.37 2.95; H12 -0.85 -2.04 3.99; H13 -1.73 -3.19 2.94; H14 -0.03 -2.78 2.59; N15 -1.43 -1.27 2.08; C16 -2.66 -0.68 2.63; H17 -3.01 0.16 2.00; H18 -3.48 -1.43 2.68; H19 -2.50 -0.30 3.66; C20 -0.29 3.33 2.60; H21 -0.28 4.37 2.22; H22 -1.20 3.18 3.21; H23 0.60 3.16 3.21; O24 -0.29 2.40 1.50; Ta(s) -0.16 0.17 -1.25; Al(s) -1.59 2.33 0.06; Al(s) 1.22 -2.01 -0.08; Al(s) 1.16 2.34 0.06; Al(s) -1.60 -1.94 0.16"}}, "notes": ["No barrier was sought between the gas and its adsorbed state."], "run_times": ["a search for a fragment's poses with the learned potential PET-MAD (108 atoms): 1,031 s on 16 vCPUs (Intel Xeon).", "a search for a step's saddles with the learned potential PET-MAD (108 atoms): 723 s on 16 vCPUs (AMD EPYC).", "rev-vdW-DF2 search for a saddle and its ends in our DFT code, with the learned potential PET-MAD choosing the steps, 2 runs (108 atoms): 329 to 647 s each on 16 vCPUs (AMD EPYC, Intel Xeon).", "rev-vdW-DF2 relaxation of a slab in our DFT code (84 atoms): 35 s on 16 vCPUs (AMD EPYC).", "rev-vdW-DF2 single point on a slab in our DFT code, with a search for lower electronic states, 3 runs (84 to 108 atoms): 18 to 290 s each on 16 vCPUs (AMD EPYC, Intel Xeon).", "r²SCAN+rVV10 single point on a slab in our DFT code, with a search for lower electronic states, 2 runs (84 to 108 atoms): 126 to 168 s each on 16 vCPUs (AMD EPYC).", "optB88-vdW single point on a slab in our DFT code, with a search for lower electronic states, 2 runs (84 to 108 atoms): 29 to 65 s each on 16 vCPUs (AMD EPYC).", "RPBE single point on a slab in our DFT code, with a search for lower electronic states, 2 runs (84 to 108 atoms): 28 to 89 s each on 16 vCPUs (AMD EPYC, Intel Xeon).", "searches for saddles and their ends with a learned potential, and not DFT (108 atoms): 31 s on one shared H100.", "rev-vdW-DF2 force constants of an adsorbate by finite differences in our DFT code, 4 runs (108 atoms): 585 to 1,559 s each on 16 vCPUs (AMD EPYC, Intel Xeon)."]}